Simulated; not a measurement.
{"formula": "La4PtTe2S", "space_group": "P2/m", "property": "plasma frequency and Fermi velocity", "method": {"name": "r²SCAN+rVV10", "program": "The DFT code and BoltzTraP2 26.3.1", "known_error": "In our tests on 28 metals, its plasma frequencies missed the measured ones by 13% in the median and were mostly too high, most of all in the magnets Fe and FeSn, at 1.7 and 2.6 times the measured."}, "notes": ["BoltzTraP2 interpolated the bands from 1744 irreducible k-points. The sums over the Fermi surface are at 300 K, without spin–orbit coupling. The plasma frequency is Drude's, unscreened. All electrons are taken to have one mean free path λ, which isn't calculated. Correlations that make electrons heavier are left out."], "structure": {"cell": {"a": 7.65, "b": 4.271, "c": 7.863, "beta": 109.51}, "sites": [["La", "2m", 0.266, 0, 0.775], ["La", "2n", 0.2277, 0.5, 0.213], ["Pt", "1a", 0, 0, 0], ["Te", "1f", 0, 0.5, 0.5], ["Te", "1g", 0.5, 0, 0.5], ["S", "1e", 0.5, 0.5, 0]], "relaxed_in": "r²SCAN+rVV10", "starting_structure": "a calculated one from the Alexandria database"}, "values": {"plasma_frequency_eV": 2.3, "rms_fermi_velocity_1e5_m_per_s": 3.27, "resistivity_times_mean_free_path_1e-16_ohm_m2": 32.3, "lowest_plasma_frequency_eV": 1.68, "highest_plasma_frequency_eV": 2.62, "resistivity_times_mean_free_path_along_best_axis_1e-16_ohm_m2": 25.5, "resistivity_times_mean_free_path_along_worst_axis_1e-16_ohm_m2": 55.8}, "ground_state": {"method": "r²SCAN+rVV10", "program": "dft", "energy_above_hull_meV_per_atom": 29, "magnetic_order": "none"}, "notes_on_the_results": {"notes": ["The plasma frequency is 2.62 eV at 2° from [101], 2.49 along b and 1.68 at 4° from [10−1], with a root mean square of 2.30. On their own k-mesh, these sums have 0.58 states per eV and atom at the Fermi level.", "The resistivity times λ is 25.5 × 10⁻¹⁶ Ω m² along [101], 27.9 along b and 55.8 at 2° from [10−1], with a harmonic mean of 32.3."]}, "run_times": {"this_property": ["r²SCAN+rVV10 single point with band energies, 7 runs (8 atoms, 180 k-points): from 9 s (bands at 98 k-points) to 52 s (bands at 1,744 k-points) on 16 vCPUs (AMD EPYC), summing to 3.0 min.", "BoltzTraP2, band interpolation and Boltzmann transport, 4 runs (8 atoms, 5 bands): from 2 s (257 irreducible k-points) to 12 s (1,744 irreducible k-points) on 4 vCPUs (AMD EPYC), summing to 20 s.", "Together these used 49 vCPU-minutes."]}}